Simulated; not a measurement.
{"formula": "Rb4NaNp3O12", "space_group": "Im-3m", "property": "band gap", "method": {"name": "HSE06, without phonons or spin–orbit coupling", "program": "dft", "known_error": "We have no test on such magnets, and in our tests on four magnetic dioxides of actinides HSE06 missed the measured gap by 0.3 eV on average."}, "notes": ["Whether the gap is direct is left open, since the calculated cell is nearly 4 copies of a smaller one, whose bands it folds together.", "Spin–orbit coupling, which is left out, splits a partly filled f shell, and may change this gap markedly.", "The remaining notes are on the crystal's structure and ground state.", "A partly filled 5f shell has several states in r²SCAN, and a calculation can end in one that is up to 0.1 eV per atom above the lowest, with another gap and another ranking of the magnetic orders.", "The ground state's moments on neptunium are the spins alone, without the orbital moments that spin–orbit coupling brings. The real moments on neptunium, and their order, may be quite different, or they may vanish.", "r²SCAN puts the filled 5f levels of neptunium too high and the empty ones too low, so the real gap may be much wider than r²SCAN's, as it was by 1.5 to 2 eV in our tests of three dioxides.", "r²SCAN can choose the wrong magnetic order, or give one to a crystal that really has none."], "caution": "The crystal's structure or ground state is in some doubt; see the notes after the results.", "values": {"band_gap_eV": 2.91, "gap_type": null, "least_direct_gap_eV": null, "band_gap_with_spin_orbit_eV": null}, "structure": {"cell": {"a": 8.658}, "sites": [["Rb", "8c", 0.25, 0.25, 0.25], ["Na", "2a", 0, 0, 0], ["Np", "6b", 0, 0.5, 0.5], ["O", "12d", 0.25, 0, 0.5], ["O", "12e", 0.2844, 0, 0]], "relaxed_in": "r²SCAN", "starting_structure": "a calculated one from the Alexandria database"}, "ground_state": {"method": "r²SCAN", "program": "dft", "energy_above_hull_meV_per_atom": 0, "band_gap_eV": 0.54, "band_gap_with_spin_orbit_eV": 0.38, "magnetic_order": "antiferromagnetic"}, "notes_on_the_results": {"notes": ["HSE06 with spin–orbit coupling isn't set up here for magnets. The change that the coupling makes in r²SCAN would leave a gap of 2.75 eV, but what it does to this partly filled shell there needn't hold in HSE06.", "The remaining notes are on the crystal's structure and ground state.", "A distortion to a lower symmetry shifts atoms by up to 0.07 Å, which is averaged out in the structure that is given."]}, "run_times": {"this_property": ["HSE06 single point with band energies, 2 runs (20 atoms, 3×3×3 k-mesh, bands at 5 k-points, spin-polarised): 2.9 to 3.6 min each on 16 vCPUs.", "PBEsol+U single point, 2 runs (20 atoms, 2×2×2 k-mesh, spin-polarised): 50 to 51 s each on 4 vCPUs (Intel Xeon).", "PBEsol+U search for the lowest filling of the orbitals (20 atoms, 2×2×2 k-mesh, spin-polarised, light settings): 3.4 min on 4 vCPUs (Intel Xeon).", "Together these used 2.1 vCPU-hours."]}}